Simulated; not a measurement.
{"property": "binding energies and charge levels of a defect pair", "host": "4H-SiC", "formula": "SiC", "space_group": "P6_3mc", "defect": "B on a site of C next to a vacancy of Si", "symbol": "B_C–v_Si", "method": "The defects' values and the gaps are calculated by DFT, and not measured. The main ones are the hybrid HSE06's, with r²SCAN's beside them where those were obtained. The program is the DFT code (and for some runs version 0.2.0), a plane-wave PAW code, at 420 eV, with one mean-value k-point in each supercell. In every functional the cell is held at r²SCAN's lattice, and the host's sites and the distances between them are r²SCAN's. At each charge r²SCAN relaxed many starts in the small cell (sites, bonds made or broken, spins and random moves), and the best of those in the main cell. HSE06 then relaxed the best few at the charges that might be stable, with further starts where a carrier might settle on one atom. In the main cell the lowest states' energies add r²SCAN's change from that k-point to a 2×2×2 mesh. Charged cells have Kumagai and Oba's correction (Phys. Rev. B 89, 195205), by our own code, with the static permittivity. Band edges are the perfect crystal's in the same functional, a hybrid's from a coarse mesh plus r²SCAN's change to a fine one, and they aren't shifted to the measured gap. As a check of the size, r²SCAN's lowest structures were relaxed again in the large cell. There is no spin–orbit coupling, dispersion term or vibrational energy. Each run's spin is collinear and fixed. Open shells with no net spin were tried only on dangling bonds in a covalent crystal, or where some moments had turned over by themselves. Holes on separate anions were mostly tried only with parallel spins, so their net spin is undecided.", "known_error": "Against 60 measured levels of pairs, most of them in Si and none a deep one in an oxide, this method's HSE06 missed by 0.09 eV on average and by at most 0.42, so close levels or spins may be in the wrong order, and 14 of the 60 came out metastable or at or beyond a band's edge. Against 18 measured binding energies HSE06 missed by 0.21 eV on average and by at most 0.74, nearly always binding too strongly. Other functionals' values weren't checked against measurements. Levels in wide-gap oxides and nitrides are probably less sure, since they move with the share of exact exchange. The large cell moved about 95% of r²SCAN's levels and bindings by 0.09 eV or less, though it tends to move a layered host's further. Searching 61 defects again, with three times the random moves, found a lower state in HSE06 for 5 of them, by 0.2 to 0.5 eV, and at 7 of 183 stable charges.", "definitions": "The two parts are nearest neighbours of their kinds of site, and an interstitial lies beside its partner or on an atom beside it. A binding energy is the separate parts' energy less the pair's, so it's positive where they attract. At a fixed charge the parts share it in the cheapest way that their counted states allow, which may leave a hole (h⁺) or an electron (e⁻) to the crystal. At a given Fermi level each has its own stable charge, and electrons come and go at that level. A neutral defect is the lowest of its neutral state and its charged ones with their carriers given to the crystal, at the band's edge or self-trapped. Each charge has the lowest sites, shape and spin that were found for it, so a level may join states on unlike sites. Levels are thermodynamic. Stable charges, structures and unlabelled values are HSE06's. A level at or just beyond an edge is of a localised state, and may lie inside the real gap, above all where HSE06's is too narrow. Another functional's values are for the same charges, from its own valence band, and may lie outside its own gap. They're left out where no such state was obtained in it, or its lowest isn't counted. A state isn't counted if a carrier has over 30% of its weight spread on the far half of the atoms, so shallow, hydrogen-like levels are missing, and such a donor or acceptor shows as charged across the gap. Nor is one in which the host breaks down at an extreme charge, by joining its anions with more holes than the parts bring or by further atoms leaving their sites, though most that have a milder charge's shape do count, as do most pairs with v_O at +2. Such states weren't searched in full. A state's energy is its cell's less the perfect cell's, with its electrons exchanged at the valence band's top and no reservoir for its atoms. Its nearest atoms are in Å from its middle. An atom's moment is the spin in its share of the cell, which can be a neighbour's dangling bond's. A small v is a vacancy.", "notes_with_values_in_HSE06_unless_they_name_another_method": ["Some of these results are doubtful; see the notes after them."], "band_gap_eV": {"HSE06": 3.14, "r2SCAN": 2.6}, "binding_energies": {"at_fixed_charge": [{"reaction": "B_C(+1) + v_Si(0) + 2 h⁺ → B_C–v_Si(+3)", "doubt": "Undecided, since in HSE06 it would move by -0.6 eV with the rearranged states that aren't counted.", "binding_eV": {"HSE06": 2.57}}, {"reaction": "B_C(0) + v_Si(0) → B_C–v_Si(0)", "binding_eV": {"HSE06": 1.91, "r2SCAN": 1.69, "r2SCAN_in_the_large_cell": 1.72}}, {"reaction": "B_C(-1) + v_Si(0) → B_C–v_Si(-1)", "binding_eV": {"HSE06": 1.44, "r2SCAN": 1.33, "r2SCAN_in_the_large_cell": 1.33}}, {"reaction": "B_C(-1) + v_Si(-1) → B_C–v_Si(-2)", "binding_eV": {"HSE06": 0.36, "r2SCAN": 0.25, "r2SCAN_in_the_large_cell": 0.25}}, {"reaction": "B_C(-1) + v_Si(-2) → B_C–v_Si(-3)", "binding_eV": {"HSE06": 0.15, "r2SCAN": -0.02, "r2SCAN_in_the_large_cell": 0.02}}], "by_fermi_level_in_HSE06": [{"fermi_level": "the valence band's top", "reaction": "B_C(+1) + v_Si(0) → B_C–v_Si(+3) + 2 e⁻", "doubt": "Undecided, since in HSE06 it would move by -0.7 eV with the rearranged states that aren't counted.", "binding_eV": {"HSE06": 2.57}}, {"fermi_level": "mid-gap", "reaction": "B_C(-1) + v_Si(-1) → B_C–v_Si(-1) + e⁻", "binding_eV": {"HSE06": 1.16}}, {"fermi_level": "the conduction band's bottom", "reaction": "B_C(-1) + v_Si(-4) → B_C–v_Si(-3) + 2 e⁻", "binding_eV": {"HSE06": -0.33}}], "between_neutral_defects_in_HSE06": {"binding_eV": {"HSE06": 1.91}, "with_their_carriers_in_the_crystal": []}}, "stable_charges_in_HSE06": [3, 0, -1, -2, -3], "charge_transition_levels": [{"transition": "(+3/0)", "above_valence_band_eV": {"HSE06": 0.25, "r2SCAN": -0.2, "r2SCAN_in_the_large_cell": -0.19}, "below_conduction_band_in_HSE06_eV": 2.89}, {"transition": "(0/-1)", "above_valence_band_eV": {"HSE06": 1.07, "r2SCAN": 0.7, "r2SCAN_in_the_large_cell": 0.7}, "below_conduction_band_in_HSE06_eV": 2.07}, {"transition": "(-1/-2)", "above_valence_band_eV": {"HSE06": 2.37, "r2SCAN": 1.98, "r2SCAN_in_the_large_cell": 1.99}, "below_conduction_band_in_HSE06_eV": 0.77}, {"transition": "(-2/-3)", "above_valence_band_eV": {"HSE06": 2.64, "r2SCAN": 2.3, "r2SCAN_in_the_large_cell": 2.26}, "below_conduction_band_in_HSE06_eV": 0.5}], "levels_of_metastable_charges_between": [{"transition": "(+3/+2)", "above_valence_band_eV": {"HSE06": 0.64}, "below_conduction_band_in_HSE06_eV": 2.5}, {"transition": "(+2/+1)", "above_valence_band_eV": {"HSE06": 0.08}, "below_conduction_band_in_HSE06_eV": 3.06}, {"transition": "(+1/0)", "above_valence_band_eV": {"HSE06": 0.04, "r2SCAN": -0.13}, "below_conduction_band_in_HSE06_eV": 3.1}], "parts_alone": {"B_C": {"stable_charges_in_HSE06": [1, 0, -1], "charge_transition_levels": [{"transition": "(+1/0)", "above_valence_band_eV": {"HSE06": 0.09, "r2SCAN": -0.1, "r2SCAN_in_the_large_cell": -0.04}, "below_conduction_band_in_HSE06_eV": 3.05}, {"transition": "(0/-1)", "above_valence_band_eV": {"HSE06": 0.6, "r2SCAN": 0.34, "r2SCAN_in_the_large_cell": 0.31}, "below_conduction_band_in_HSE06_eV": 2.54}]}, "v_Si": {"stable_charges_in_HSE06": [0, -1, -2, -3, -4], "charge_transition_levels": [{"transition": "(0/-1)", "above_valence_band_eV": {"HSE06": 1.3, "r2SCAN": 0.9, "r2SCAN_in_the_large_cell": 0.9}, "below_conduction_band_in_HSE06_eV": 1.84}, {"transition": "(-1/-2)", "above_valence_band_eV": {"HSE06": 2.42, "r2SCAN": 2.03, "r2SCAN_in_the_large_cell": 2.03}, "below_conduction_band_in_HSE06_eV": 0.72}, {"transition": "(-2/-3)", "above_valence_band_eV": {"HSE06": 2.69, "r2SCAN": 2.34, "r2SCAN_in_the_large_cell": 2.35}, "below_conduction_band_in_HSE06_eV": 0.45}, {"transition": "(-3/-4)", "above_valence_band_eV": {"HSE06": 3.11, "r2SCAN": 2.77, "r2SCAN_in_the_large_cell": 2.73}, "below_conduction_band_in_HSE06_eV": 0.03}], "levels_at_or_just_beyond_an_edge_in_HSE06": [{"transition": "(+1/0)", "above_valence_band_eV": {"HSE06": 0.0, "r2SCAN": -0.17}, "below_conduction_band_in_HSE06_eV": 3.14}]}}, "states": [{"method": "HSE06, with r²SCAN's change to the finer mesh in its energy", "charge": 4, "stable_for_fermi_levels_eV": null, "net_spin_μB": 1, "structure": "One B lies between the sites, with 3 C at 1.54 to 1.73 Å and 3 Si at 2.16 to 2.33 Å. A 4-fold site of Si is empty, 2.19 Å from the B. A 4-fold site of C is empty, 2.10 Å from the B. The two empty sites are 1.89 Å apart. Its largest moments, in μB, are 0.71 on C.", "energy_eV": {"HSE06": 740.373}, "of_which_Kumagai_Oba_correction_eV": 1.933}, {"method": "HSE06, with r²SCAN's change to the finer mesh in its energy", "charge": 3, "stable_for_fermi_levels_eV": [0.0, 0.25], "net_spin_μB": 0, "structure": "One B lies between the sites, with 3 C at 1.53 to 1.73 Å and 3 Si at 2.14 to 2.32 Å. A 4-fold site of Si is empty, 2.20 Å from the B. A 4-fold site of C is empty, 2.13 Å from the B. The two empty sites are 1.89 Å apart. Its largest moments, in μB, are 0.71 on C and -0.70 on C. With opposed moments it may be a broken-symmetry stand-in, in which case the true spin state and the gaps to other spins may differ.", "energy_eV": {"HSE06": 739.424}, "of_which_Kumagai_Oba_correction_eV": 1.012, "nearest_atoms": ["B 1.13 0.17 -0.63", "C 1.09 1.60 -0.11", "C 2.37 -0.88 -0.06", "C 0.97 -0.08 -2.33", "Si 0.92 -1.92 0.64", "Si -0.61 -1.04 -1.93", "Si -2.20 -1.94 0.66", "C -2.27 1.79 -0.05", "C -0.58 0.81 2.72", "Si 2.64 0.90 0.71", "Si 1.00 1.84 -1.99", "Si 2.59 -1.03 -1.97"], "next_state_found": {"method": "HSE06, with r²SCAN's change to the finer mesh in its energy", "higher_by_eV": {"HSE06": 0.08}, "net_spin_μB": 2, "structure": "One B lies between the sites, with 3 C at 1.53 to 1.73 Å and 3 Si at 2.14 to 2.32 Å. A 4-fold site of Si is empty, 2.20 Å from the B. A 4-fold site of C is empty, 2.13 Å from the B. The two empty sites are 1.89 Å apart. Its largest moments, in μB, are 0.75 on C and 0.74 on C."}}, {"method": "HSE06, with r²SCAN's change to the finer mesh in its energy", "charge": 2, "stable_for_fermi_levels_eV": null, "net_spin_μB": 1, "structure": "One B lies between the sites, with 3 C at 1.52 to 1.73 Å and 3 Si at 2.13 to 2.31 Å. A 4-fold site of Si is empty, 2.22 Å from the B. A 4-fold site of C is empty, 2.15 Å from the B. The two empty sites are 1.89 Å apart. Its largest moments, in μB, are 0.62 on C and 0.17 on C.", "energy_eV": {"HSE06": 740.066}, "of_which_Kumagai_Oba_correction_eV": 0.353}, {"method": "HSE06, with r²SCAN's change to the finer mesh in its energy", "charge": 1, "stable_for_fermi_levels_eV": null, "net_spin_μB": 0, "structure": "One B lies on a 4-fold site of C, with 3 Si at 1.98 Å. A 4-fold site of Si is empty, 1.76 Å from the B.", "energy_eV": {"HSE06": 740.145}, "of_which_Kumagai_Oba_correction_eV": 0.014}, {"method": "HSE06, with r²SCAN's change to the finer mesh in its energy", "charge": 0, "stable_for_fermi_levels_eV": [0.25, 1.07], "net_spin_μB": 1, "structure": "One B lies on a 4-fold site of C, with 3 Si at 1.93 to 1.94 Å. A 4-fold site of Si is empty, 2.03 Å from the B. Its largest moments, in μB, are 0.69 on C, 0.68 on C and -0.60 on C. With opposed moments it may be a broken-symmetry stand-in, in which case the true spin state and the gaps to other spins may differ.", "energy_eV": {"HSE06": 740.182}, "of_which_Kumagai_Oba_correction_eV": 0, "nearest_atoms": ["B 0.00 -0.95 -0.34", "Si -1.62 -1.71 0.39", "Si 0.00 -0.78 -2.27", "Si 1.62 -1.70 0.40", "C -1.68 1.91 -0.35", "C -0.01 0.94 2.42", "C 1.70 1.92 -0.37"], "next_state_found": {"method": "HSE06, with r²SCAN's change to the finer mesh in its energy", "higher_by_eV": {"HSE06": 0.05}, "net_spin_μB": 1, "structure": "One B lies on a 4-fold site of C, with 3 Si at 1.93 Å. A 4-fold site of Si is empty, 2.03 Å from the B. Its largest moments, in μB, are 0.68 on C, 0.67 on C and -0.59 on C. With opposed moments it may be a broken-symmetry stand-in, in which case the true spin state and the gaps to other spins may differ."}}, {"method": "HSE06, with r²SCAN's change to the finer mesh in its energy", "charge": -1, "stable_for_fermi_levels_eV": [1.07, 2.37], "net_spin_μB": 2, "structure": "One B lies on a 4-fold site of C, with 3 Si at 1.94 Å. A 4-fold site of Si is empty, 1.87 Å from the B. Its largest moments, in μB, are 0.57 on C, 0.57 on C, 0.56 on C and -0.11 on B.", "energy_eV": {"HSE06": 741.247}, "of_which_Kumagai_Oba_correction_eV": 0.299, "nearest_atoms": ["B 0.00 -0.88 -0.31", "Si 1.60 -1.75 0.36", "Si -1.60 -1.76 0.36", "Si 0.00 -0.84 -2.26", "C -1.66 1.81 -0.37", "C 1.66 1.81 -0.37", "C 0.00 0.85 2.34"], "next_state_found": {"method": "HSE06, with r²SCAN's change to the finer mesh in its energy", "higher_by_eV": {"HSE06": 0.07}, "net_spin_μB": 2, "structure": "One B lies on a 4-fold site of C, with 3 Si at 1.94 Å. A 4-fold site of Si is empty, 1.88 Å from the B. Its largest moments, in μB, are 0.57 on C, 0.56 on C, 0.56 on C and -0.10 on B."}}, {"method": "HSE06, with r²SCAN's change to the finer mesh in its energy", "charge": -2, "stable_for_fermi_levels_eV": [2.37, 2.64], "net_spin_μB": 1, "structure": "One B lies on a 4-fold site of C, with 3 Si at 1.93 to 1.94 Å. A 4-fold site of Si is empty, 1.87 Å from the B. Its largest moments, in μB, are 0.66 on C.", "energy_eV": {"HSE06": 743.615}, "of_which_Kumagai_Oba_correction_eV": 0.927, "nearest_atoms": ["B -0.01 -0.88 -0.31", "Si -1.60 -1.75 0.36", "Si 1.59 -1.74 0.37", "Si -0.01 -0.83 -2.25", "C -1.61 1.78 -0.39", "C 0.03 0.84 2.30", "C 1.71 1.84 -0.39"], "next_state_found": {"method": "HSE06, with r²SCAN's change to the finer mesh in its energy", "higher_by_eV": {"HSE06": 0.05}, "net_spin_μB": 1, "structure": "One B lies on a 4-fold site of C, with 3 Si at 1.93 to 1.94 Å. A 4-fold site of Si is empty, 1.88 Å from the B. Its largest moments, in μB, are 0.64 on C and 0.15 on C."}}, {"method": "HSE06, with r²SCAN's change to the finer mesh in its energy", "charge": -3, "stable_for_fermi_levels_eV": [2.64, 3.14], "net_spin_μB": 0, "structure": "One B lies on a 4-fold site of C, with 3 Si at 1.94 to 1.95 Å. A 4-fold site of Si is empty, 1.84 Å from the B.", "energy_eV": {"HSE06": 746.256}, "of_which_Kumagai_Oba_correction_eV": 1.86, "nearest_atoms": ["B 0.75 0.43 -0.31", "Si 2.31 -0.51 0.36", "Si 0.71 2.25 0.36", "Si 0.73 0.42 -2.26", "C -0.72 -2.34 -0.40", "C -0.71 -0.41 2.35", "C -2.40 0.55 -0.40"], "next_state_found": {"method": "HSE06, with r²SCAN's change to the finer mesh in its energy", "higher_by_eV": {"HSE06": 0.07}, "net_spin_μB": 0, "structure": "One B lies on a 4-fold site of C, with 3 Si at 1.94 Å. A 4-fold site of Si is empty, 1.86 Å from the B."}}, {"method": "HSE06, with r²SCAN's change to the finer mesh in its energy", "charge": -4, "stable_for_fermi_levels_eV": null, "net_spin_μB": 1, "structure": "One B lies on a 4-fold site of C, with 3 Si at 1.89 Å. A 4-fold site of Si is empty, 1.91 Å from the B. Its largest moments, in μB, are 0.56 on B.", "energy_eV": {"HSE06": 750.008}, "of_which_Kumagai_Oba_correction_eV": 3.141}], "search": {"charges_tried": [-5, -4, -3, -2, -1, 0, 1, 2, 3, 4, 5], "r2SCAN_relaxations_in_the_small_cell": 535, "r2SCAN_relaxations_in_the_main_cell": 132, "HSE06_relaxations": 37}, "host_crystal": {"lattice": "relaxed in r²SCAN", "primitive_cell_Å": ["3.0775 0.0000 0.0000", "-1.5388 2.6652 0.0000", "0.0000 0.0000 10.0765"], "atoms_Å": ["Si 0.0000 0.0000 10.0762", "Si 0.0000 0.0000 5.0380", "Si 0.0000 1.7768 2.5194", "Si 1.5388 0.8884 7.5577", "C 0.0000 0.0000 1.8885", "C 0.0000 0.0000 6.9268", "C 0.0000 1.7768 4.4143", "C 1.5388 0.8884 9.4526"], "static_permittivity_in_r2SCAN_xx_yy_zz": [9.7, 9.7, 10.4], "supercells": {"small": {"atoms": 96, "nearest_image_Å": 10.7}, "main": {"atoms": 160, "nearest_image_Å": 12.3, "matrix": [[0, 4, 0], [2, -1, -1], [-5, -2, 0]], "k_point": [0.188, 0.145, 0.25]}, "large": {"atoms": 320, "nearest_image_Å": 15.9}}}, "notes_on_the_results": {"notes_with_values_in_HSE06_unless_they_name_another_method": ["B_C–v_Si(+3) has another spin within 0.1 eV, so its spin is undecided.", "B_C–v_Si(0) is metastable: in r²SCAN the same atoms are 3.85 eV lower as another defect, which isn't counted and wasn't itself searched. There: One B lies 0.46 Å from a 4-fold site of Si, with 3 C at 1.63 to 1.64 Å. A 4-fold site of C is empty, 2.34 Å from the B. Its largest moments, in μB, are 0.40 on Si and 0.10 on Si.", "B_C–v_Si(-1) is metastable: in r²SCAN the same atoms are 2.25 eV lower as another defect, which isn't counted and wasn't itself searched. There: One B lies 0.46 Å from a 4-fold site of Si, with 3 C at 1.63 to 1.65 Å. A 4-fold site of C is empty, 2.34 Å from the B.", "B_C–v_Si(-2) is metastable: in r²SCAN the same atoms are 1.20 eV lower as another defect, which isn't counted and wasn't itself searched. There: One B lies 0.45 Å from a 4-fold site of Si, with 3 C at 1.66 to 1.67 Å. A 4-fold site of C is empty, 2.34 Å from the B. Of the host's other atoms, these have drawn together: Si–Si from 3.08 to 2.56 Å. Its largest moments, in μB, are 0.37 on B.", "In r²SCAN, at some Fermi levels, the atoms of B_C–v_Si are lower as another defect of charge +1, which isn't counted. There: One B lies 0.45 Å from a 4-fold site of Si, with 3 C at 1.64 Å. A 4-fold site of C is empty, 2.35 Å from the B.", "v_Si(+1) is metastable: in r²SCAN the same atoms are 1.97 eV lower as another defect, which isn't counted and wasn't itself searched. There: One C lies 0.46 Å from a 4-fold site of Si, with 3 C at 1.57 to 1.58 Å. A 4-fold site of C is empty, 2.35 Å from the C. Its largest moments, in μB, are 0.59 on C.", "v_Si(0) has another spin within 0.1 eV, so its spin is undecided.", "v_Si(-4) has a charge correction of 3.2 eV, so its energy is less sure.", "In r²SCAN, at some Fermi levels, the atoms of v_Si are lower as another defect of charge +2, which isn't counted. There: One C lies 0.48 Å from a 4-fold site of Si, with 3 C at 1.53 to 1.54 Å. A 4-fold site of C is empty, 2.36 Å from the C.", "v_Si(+3) has a state in which atoms of the host have joined or left their sites to take the further holes, which isn't counted. It would lie under the less positive charges for a Fermi level below 0.23 eV."]}, "run_times": ["search of many r²SCAN relaxations, four at a time, in the small cell, 16 runs (95 to 96 atoms): 583 to 1,639 s each on 16 vCPUs (AMD EPYC).", "r²SCAN relaxation, in the main cell, 134 runs: 26 to 222 s each on 8 vCPUs (AMD EPYC).", "HSE06 band edges, in the primitive cell (8 atoms): 8 s on 32 vCPUs (AMD EPYC).", "r²SCAN band edges, in the primitive cell, 2 runs (8 atoms): 6 to 10 s each on 32 vCPUs (AMD EPYC).", "HSE06 relaxation, in the main cell, 38 runs: 5 to 144 s each on one H100.", "r²SCAN single point, in the main cell on 2×2×2 k-points, 48 runs: 35 to 199 s each on 16 vCPUs (AMD EPYC, Intel Xeon).", "r²SCAN single point, in the main cell, 20 runs: 19 to 62 s each on 8 vCPUs (AMD EPYC).", "r²SCAN relaxation, in the large cell: 31 s on 32 vCPUs (AMD EPYC).", "r²SCAN relaxation, in the large cell, 5 runs: 4 to 7 s each on one H100."]}